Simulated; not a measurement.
{"formula": "C14H13BrClN3O3", "space_group": "P-1", "property": "band gap", "method": {"name": "HSE06, without phonons or spin–orbit coupling, but for the values that name the coupling", "program": "dft", "known_error": ""}, "notes": ["Coordinates of k are in the reciprocal axes of the conventional cell."], "values": {"band_gap_eV": 3.04, "gap_type": "direct", "valence_top_at": "zone-boundary point k = (0.5, 0.5, 0)", "conduction_bottom_at": "zone-boundary point k = (0.5, 0.5, 0)", "least_direct_gap_eV": 3.04, "band_gap_with_spin_orbit_eV": 3.04}, "structure": {"cell": {"a": 7.223, "b": 8.513, "c": 12.092, "alpha": 81.13, "beta": 76.9, "gamma": 84.14}, "sites": [["C", "2i", 0.0137, 0.3656, 0.3184], ["C", "2i", 0.0293, 0.1905, 0.1742], ["C", "2i", 0.0673, 0.3368, 0.2041], ["C", "2i", 0.0594, 0.9222, 0.7386], ["C", "2i", 0.0715, 0.7506, 0.5985], ["C", "2i", 0.1087, 0.8954, 0.6252], ["C", "2i", 0.1597, 0.4586, 0.1188], ["C", "2i", 0.3514, 0.5137, 0.8229], ["C", "2i", 0.3833, 0.8697, 0.1081], ["C", "2i", 0.3853, 0.2905, 0.4587], ["C", "2i", 0.4201, 0.1088, 0.3337], ["C", "2i", 0.4544, 0.637, 0.7361], ["C", "2i", 0.4796, 0.4019, 0.3745], ["C", "2i", 0.4864, 0.7872, 0.7571], ["H", "2i", 0.0396, 0.4787, 0.3407], ["H", "2i", 0.1383, 0.2531, 0.0171], ["H", "2i", 0.18, 0.5714, 0.1456], ["H", "2i", 0.1814, 0.9843, 0.5595], ["H", "2i", 0.1744, 0.9026, 0.0252], ["H", "2i", 0.3075, 0.8195, 0.1933], ["H", "2i", 0.3159, 0.6535, 0.9588], ["H", "2i", 0.3296, 0.3174, 0.5456], ["H", "2i", 0.3896, 0.9977, 0.1059], ["H", "2i", 0.3956, -0.0104, 0.3209], ["H", "2i", 0.4372, 0.8268, 0.8405], ["H", "2i", 0.5275, 0.8139, 0.092], ["H", "2i", 0.4981, 0.4819, 0.6073], ["O", "2i", 0.073, 0.1592, 0.0653], ["O", "2i", 0.2937, 0.8381, 0.0209], ["O", "2i", 0.314, 0.3896, 0.7962], ["N", "2i", 0.2148, 0.4318, 0.0138], ["N", "2i", 0.3035, 0.5451, 0.9342], ["N", "2i", 0.3564, 0.1457, 0.4394], ["Br", "2i", 0.1291, 0.1125, 0.7763], ["Cl", "2i", 0.136, 0.7164, 0.4563]], "relaxed_in": "r²SCAN+rVV10", "starting_structure": "a measured one from the Crystallography Open Database"}, "ground_state": {"method": "r²SCAN+rVV10", "program": "dft", "energy_above_hull_meV_per_atom": 330, "band_gap_eV": 2.27, "magnetic_order": "none"}, "notes_on_the_results": {"notes": ["The conduction bands are as low at the zone-boundary point k = (0.5, 0, 0.5), to within 0.01 eV.", "Spin–orbit coupling doesn't change the gap in r²SCAN on this structure, and so is taken not to change HSE06's.", "The remaining notes are on the crystal's structure and ground state.", "Its volume ends 7% smaller than in the measured structure from which it began. The calculation leaves out thermal and zero-point expansion."]}, "run_times": {"this_property": ["HSE06 single point with band energies (70 atoms, 12 k-points, bands at 6 k-points): 71 s on 32 vCPUs (Intel Xeon).", "r²SCAN single point, 2 runs (70 atoms): 18 s (18 k-points) and 54 s (60 k-points) on 16 vCPUs (Intel Xeon).", "r²SCAN single point with band energies, 2 runs (70 atoms, 18 k-points): 34 s (bands at 86 k-points) and 37 s (bands at 46 k-points) on 16 vCPUs (Intel Xeon).", "r²SCAN+SOC single point with band energies (70 atoms, 18 k-points, with a search for the band edges over many further k-points): 23 s on 16 vCPUs (AMD EPYC).", "Together these used 82 vCPU-minutes.", "Of these, the runs added for a study of the band edges with spin–orbit coupling (methods run: r²SCAN, r²SCAN+SOC) used 44 vCPU-minutes.", "A calculation may also rest on runs that weren't added for it."]}}